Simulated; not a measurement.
{"formula": "LaPd2F11", "space_group": "I4/mcm", "property": "elastic stiffness", "method": {"name": "r²SCAN, from the stresses under strains of about 1% with the atoms relaxed, at 0 K", "program": "dft", "known_error": "In our tests of r²SCAN on semiconductors and insulators without moments, the bulk modulus was typically 6% from the measured one (167 crystals), and the shear modulus 4%, mostly too high (57)."}, "notes": ["The constants are the independent ones, in Voigt's notation, with x along a and y in the plane of a and b.", "The first three moduli are a polycrystal's, as Hill's means of Reuss's and Voigt's bounds, and they give the sound speeds and the Debye temperature. The hydrostatic bulk modulus is a single crystal's, in the limit of zero pressure. The minimum conductivity is Cahill's estimate of what vibrations alone would carry in the same solid fully disordered, at high temperature, and isn't the crystal's.", "An elastically stable crystal can still have unstable vibrations.", "The remaining notes are on the crystal's structure and ground state.", "In our tests on compounds of Rh, Ir, Pd, Pt or Au with oxygen or a halogen, the gap in r²SCAN was typically 30 to 50% narrower than HSE06's, which may itself be too wide."], "structure": {"cell": {"a": 8.854, "c": 10.562}, "sites": [["La", "4a", 0, 0, 0.25], ["Pd", "8h", 0.1615, 0.6615, 0], ["F", "4d", 0, 0.5, 0], ["F", "8h", 0.3082, 0.8082, 0], ["F", "32m", 0.0589, 0.2257, 0.3708]], "relaxed_in": "r²SCAN", "starting_structure": "a calculated one from the Alexandria database"}, "values": {"bulk_modulus_GPa": 77.3, "shear_modulus_GPa": 33.8, "young_modulus_GPa": 88.4, "poisson_ratio": 0.31, "elastically_stable": true, "elastic_constants_GPa": {"C11": 115, "C12": 74.6, "C13": 55.9, "C33": 99.0, "C44": 41.1, "C66": 47.4}, "density_g_per_cm3": 4.5, "hydrostatic_bulk_modulus_GPa": 76.4, "bulk_modulus_bounds_GPa": [76.4, 78.1], "shear_modulus_bounds_GPa": [32.0, 35.5], "universal_anisotropy_index": 0.56, "bulk_over_shear_modulus": 2.29, "young_moduli_along_x_y_z_GPa": [61.9, 61.9, 66.1], "linear_compressibilities_along_x_y_z_per_TPa": [3.43, 3.43, 6.23], "longitudinal_sound_speed_km_per_s": 5.21, "transverse_sound_speed_km_per_s": 2.74, "mean_sound_speed_km_per_s": 3.06, "debye_temperature_K": 372, "minimum_lattice_thermal_conductivity_W_per_m_K": 0.99}, "ground_state": {"method": "r²SCAN", "program": "dft", "energy_above_hull_meV_per_atom": 29, "magnetic_order": "none"}, "run_times": {"this_property": ["r²SCAN relaxation in a fixed cell for the elastic constants, 5 runs (28 atoms, 75 k-points): from 8 s (1 step) to 37 s (5 steps) on 16 vCPUs (AMD EPYC), summing to 2.0 min."]}}